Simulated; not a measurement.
{"formula": "Ca2ZnOsO6", "space_group": "P2_1/c", "property": "Bader charges", "method": {"name": "r²SCAN, with Bader's analysis of the density", "program": "our DFT code", "known_error": "In our tests on over 100 crystals, our DFT code's and VASP's mean charges of an element differed by 0.01 e in the median, and by about 0.3 e at most, in perchlorates, where our DFT code's match a calculation with all the electrons."}, "notes": ["A Bader charge is not an oxidation state: in a salt it's usually smaller, and in an alloy it also counts how the atoms share the space.", "Our own script averages the atoms' charges, and gives any maximum of the density on a bond between two like atoms of a non-metal or metalloid to those atoms.", "Electrons between the atoms, as in an electride, count as an atom's unless the density has a maximum there.", "The values leave out spin–orbit coupling.", "The remaining notes are on the crystal's structure and ground state.", "Without a U, r²SCAN can turn an insulating oxide or halide with moments into a metal.", "The magnetic orders were compared without spin–orbit coupling, which is strong on Os, and can change which is lowest.", "r²SCAN can give a metal moments that are too large, or that the real one lacks, and can choose the wrong order."], "values": {"mean_charges_e": {"Ca": 1.61, "Zn": 1.41, "Os": 2.51, "O": -1.19}, "mean_basin_volumes_Å3": {"Ca": 11.3, "Zn": 8.5, "Os": 9.9, "O": 12.4}}, "structure": {"cell": {"a": 5.389, "b": 5.583, "c": 9.325, "beta": 124.73}, "sites": [["Ca", "4e", 0.2315, 0.059, 0.747], ["Zn", "2a", 0, 0, 0], ["Os", "2d", 0.5, 0, 0.5], ["O", "4e", 0.16, 0.1933, 0.4514], ["O", "4e", 0.2652, 0.7158, 0.449], ["O", "4e", 0.3545, 0.0293, 0.2595]], "relaxed_in": "r²SCAN", "starting_structure": "a calculated one from the Alexandria database"}, "ground_state": {"method": "r²SCAN", "program": "our DFT code", "energy_above_hull_meV_per_atom": 0, "magnetic_order": "ferromagnetic"}, "notes_on_the_results": {"notes": ["The remaining notes are on the crystal's structure and ground state.", "Spin–orbit coupling takes the ground state's density of states at the Fermi level from 0.30 to 0.17 per eV per atom."]}, "run_times": {"this_property": ["Our DFT code, r²SCAN single point with Bader charges (20 atoms, 576 k-points, spin-polarised): 2.2 min on 16 vCPUs (Intel Xeon)."]}}